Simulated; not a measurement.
{"formula": "Al2Sn(BO3)2F2", "space_group": "I4_1/amd", "property": "point defect", "of": {"defect": "Cl on O's site", "site": ["O", "32i", 0.0957, 0.1276, 0.72]}, "method": {"name": "DD-RSH-CAM supercell at one k-point, with the atoms held where r²SCAN left them after a search in PBEsol, and corrected for its size", "program": "VASP 6.6.1, with our DFT code for the band gap and the permittivities, and pydefect 0.10.1 for the correction", "known_error": "Seventeen donors' levels were 0.19 eV from measured ones on average, but the six deeper than 0.1 eV were 0.4 off and the worst 1.7."}, "notes": ["A charge more negative than −1 would be unusual for this defect, and isn't counted. Its last electrons may be trapped on the host's atoms beside it.", "In our tests on nine oxides of Zn, Cd or main-group metals, DD-RSH-CAM's gap was always wider than the measured one, by 0.7 eV on average. So this gap may be too wide, and levels may lie nearer one edge or both than is given.", "The remaining notes are on the crystal's structure and ground state.", "The gap in r²SCAN is typically 20 to 30% too narrow, by our tests."], "caution": "Some of these results are doubtful; see the notes after them.", "values": {"host_band_gap_eV": 7.37, "stable_charges": [1, 0, -1], "further_charges_may_be_stable": true, "transition_levels": [{"charges": "+1/0", "above_valence_band_eV": 4.92, "below_conduction_band_eV": 2.46}, {"charges": "0/-1", "above_valence_band_eV": 5.25, "below_conduction_band_eV": 2.12}]}, "structure": {"origin_choice": 2, "cell": {"a": 11.868, "c": 10.301}, "sites": [["Al", "16f", 0.1229, 0, 0], ["Sn", "8e", 0, 0.25, 0.1565], ["B", "16h", 0, 0.0851, 0.7761], ["O", "16h", 0, 0.0138, 0.8801], ["O", "32i", 0.0957, 0.1276, 0.72], ["F", "16g", 0.2294, 0.4794, 0.875]], "relaxed_in": "r²SCAN", "starting_structure": "a measured one from the Crystallography Open Database"}, "ground_state": {"method": "r²SCAN", "program": "our DFT code", "energy_above_hull_meV_per_atom": 0, "magnetic_order": "none"}, "notes_on_the_results": {"notes": ["Charges from +1 to −3 were calculated, in a supercell of 52 atoms whose images lie 9.8 Å apart. There, at one mean-value k-point, away from Γ, VASP relaxed 23 defect structures with PBEsol, and then, with r²SCAN, the best at each charge that the defect held. A relaxation stops, often at its first step in the second functional, once it is predicted to gain under 4 meV more in the first or 8 meV in the second, and that gain is counted. One that runs out of steps may have up to 50 meV left. The size correction (after Kumagai and Oba) uses a static permittivity of 4.4 to 6.1 by axis. Of two sites it is on the one that is lowest at a charge of +1, by 0.99 eV in PBEsol. Its other charges were started only there, and on another site its levels may differ.", "VASP then ran DD-RSH-CAM on five of the defect's structures and on the perfect cell, with the atoms held. Those are the states that were stable in r²SCAN or might become so, and the hybrid hasn't tested any other charge. The valence-band top is the perfect cell's highest level, moved by r²SCAN's step from its k-point to the true top, and the gap of 7.4 eV is DD-RSH-CAM's by our DFT code. These values leave out spin–orbit coupling, which narrows the ground state's gap by 0.02 eV. DD-RSH-CAM's share of exact exchange falls from 100% at short range to 41% at long range, which is the inverse of the crystal's electronic permittivity, and is half way between at 0.4 Å.", "As the Fermi level rises through the gap, the defect's charge seems to go from +1 to 0, then −1, then −2, then −3. (+1/0) lies 4.92 eV above the valence-band top and 2.46 eV below the conduction-band bottom. (0/−1) lies 5.25 eV above the valence-band top and 2.12 eV below the conduction-band bottom. (−1/−2) isn't settled, and came out 6.71 eV above the valence-band top and 0.66 eV below the conduction-band bottom. (−2/−3) isn't settled, and came out 7.04 eV above the valence-band top and 0.33 eV below the conduction-band bottom.", "Counting from the valence-band top, the study from r²SCAN's energies, in HSE06's gap of 5.3 eV, has (+1/0) at 3.65 eV; (0/−1) at 3.69 eV. That puts (+1/0) 1.68 eV and (0/−1) 1.64 eV below HSE06's conduction-band bottom.", "At a charge of +1, it has 1 B at 1.79 Å, where O had 1 B at 1.37 Å and 1 Al at 1.86 Å (of which 1 Al is now 3.39 Å away), and lies 2.0 Å off the site. At a charge of 0, with one unpaired electron and 60% of the atoms' spin on one Sn, it has 1 B at 1.82 Å, where O had 1 B at 1.37 Å and 1 Al at 1.86 Å (of which 1 Al is now 3.65 Å away), and lies 2.4 Å off the site. At a charge of −1, it has 1 B at 2.12 Å, where O had 1 B at 1.37 Å and 1 Al at 1.86 Å (of which 1 Al is now 3.77 Å away), and lies 2.6 Å off the site. At a charge of −2, with one unpaired electron and 87% of the atoms' spin on one Sn, it has 2 Sn at 2.69 to 3.23 Å, 1 B at 2.76 Å, 2 O at 3.07 to 3.23 Å and 1 F at 3.11 Å, where O had 1 B at 1.37 Å, 1 Al at 1.86 Å, 1 O at 2.27 Å and 1 F at 2.62 Å (of which 1 Al is now 4.04 Å away), and lies 2.8 Å off the site, and one Sn atom has moved 0.9 Å off its site. At a charge of −3, it has 1 B at 1.83 Å, where O had 1 B at 1.37 Å and 1 Al at 1.86 Å (of which 1 Al is now 3.54 Å away), and lies 2.2 Å off the site, and 2 Sn atoms have moved 1.1 to 1.3 Å off their sites.", "At a charge of −2, DD-RSH-CAM leaves a force of 0.9 eV/Å, net of any in the perfect cell, on an atom, so that state might gain up to some tenths of an eV by relaxing.", "At a charge of +1, 0, −1, −2 and −3 it has moved so far that it is really an interstitial beside a vacancy. Only the nearest neighbours are listed, so longer bonds may be left out."]}, "run_times": {"this_property": ["Our DFT code, r²SCAN DFPT permittivity and Born charges with their ground state (52 atoms, 3×3×3 k-mesh, further k-points of its own for the field's response): 30 s on 16 vCPUs (AMD EPYC).", "Our DFT code, RPA@r²SCAN dielectric matrix at one q-point with its ground state (52 atoms, 1 k-point, 3,026 empty bands, 100 eV screening cutoff): 2.5 min on 16 vCPUs (AMD EPYC).", "Our DFT code, DD-RSH-CAM single point (52 atoms, 2×2×2 k-mesh): 2.9 min on 16 vCPUs (AMD EPYC).", "Our DFT code, r²SCAN single point (52 atoms, 3×3×3 k-mesh): 24 s on 4 vCPUs (AMD EPYC).", "Our DFT code, HSE06 single point (52 atoms, 2×2×2 k-mesh): 1.7 min on 16 vCPUs (AMD EPYC).", "Our DFT code, r²SCAN single point with band energies (52 atoms, 3×3×3 k-mesh, bands at 4 k-points): 11 s on 16 vCPUs (AMD EPYC).", "Our DFT code, r²SCAN DFPT Γ-point phonons, permittivity and Born charges with their ground state (52 atoms, 3×3×3 k-mesh, further k-points of its own for the field's response): 2.6 min on 16 vCPUs (AMD EPYC).", "pydefect, finite-size charge corrections, 28 runs: 2 to 3 s each on 4 vCPUs (AMD EPYC), summing to 65 s.", "Its runs, timed or not, include those on the perfect crystal, and the semilocal search for the defect's structures."]}}